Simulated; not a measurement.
{"film": "amorphous InGaZnO₄ of low density (5.24 g/cm³)", "defect": "an added O₂ molecule", "series": "O₂ molecules in amorphous InGaZnO₄ of low density (5.24 g/cm³), from site to site", "method": "Plane-wave PAW DFT in our DFT code, at the one k-point (¼, ¼, ¼) and at the film's own fixed lattice. r²SCAN found the structures, with the middle of a smooth cutoff at 330 eV in the searches and then at 540 eV. HSE06, DD-PBE0 and HISS are single points at those structures, at 510 eV. DD-PBE0 has 1/ε∞ = 0.307 of exact exchange, by the film's calculated ε∞, and HISS is a double range-separated hybrid. An even number of electrons was relaxed without spin, and then tested for a lower magnetic state in r²SCAN, but not in the hybrids. \"HSE06, relaxed\" is no single point, but has each structure converged again in HSE06. At each charge DFT relaxed starting structures about the site. Where a first round of those gave a form of the wanted sort, with an even number of electrons, a learned potential proposed more. The lowest form of that sort was taken, which needn't be the lowest in the cell. Where hops were searched, it then settled, step by step, into any lower minimum that it reaches with its charge kept, either over less than 0.2 eV or, if that minimum is no hop away, by a way no higher than its lowest hop. The film wasn't annealed about it. The two added O stay bonded: as a molecule at 0, a superoxide at −1 and a peroxide at −2. Unlike other even forms, the molecule was relaxed with spin, as a triplet, and has to keep at least 1.4 of its spin of 2 on its own atoms. Two separate added O may lie lower, and so may the charge −4, as two oxide ions. The first starts lay within about 3.5 Å of the chosen O, and were followed wherever they relaxed to. No dispersion correction was added, which would lower a molecule's energy in the film. Its turning and rattling are treated as harmonic vibrations, which is crude in a wide void. A formation energy has the Fermi level at the same method's conduction edge, counts O from ½O₂ at rest, and has Kumagai and Oba's correction for a charge's images. A level (q/q′) is the Fermi level at which those charges' lowest forms tie. Unless they say otherwise, levels are counted from the same method's conduction edge in the perfect cell, with its atoms at rest, so a positive one is in the band. The valence edge is that cell's highest filled level, and a level under it means that the holes would rather be in the band. Two charges' forms may lie at different places, and what is calculated from both then includes the energy of that move. The edges are from a 2×2×2 mesh through Γ. Electrons that spread over more than a quarter of the atoms are the band's, and give no value. Atoms' charges and spins, lengths and harmonic wavenumbers are r²SCAN's, the last with all but the defect's own atoms held. A free energy adds the ideal gases, those atoms' modes and an O₂'s spin states, less the chosen O's three modes for each O of the film that those atoms include or replace, and no other change in the film's vibrations or edges. To see whether the glass itself had relaxed, each of r²SCAN's forms was undone and relaxed, which can miss a gain. A form one hop away wasn't, and may include one. It's the end of a hop that was recorded, and others may end lower. In, Ga and Zn count as bonded to O, F or N within 2.65, 2.35 and 2.5 Å, and to Cl within 0.35 more. Two anions are bonded within 2.1 Å, or 2.3 with Cl. A metal's count of O leaves out an added O₂. Its bond to O is broken or made if it passes that length by 0.15 Å on both sides. Coordinates are in Å from the middle of the defect's anions, or from the O that has most of a lone hole, as are a form's distances to the chosen site and to other forms. The film's change leaves out any atom that is added or taken out, with its bonds.", "film's_making": "The film is modelled by 8 cubic, periodic and stoichiometric cells of 168 atoms, with no surface and no hydrogen of their own. A learned potential cooled each from a melt, at 10 K/ps from 1,900 to 700 K, in a swollen box that it then released, which left it less dense, with wider voids. r²SCAN relaxed the cells to zero pressure, though a cube keeps a shear stress of about 1 GPa, and aged them: it put a vacancy (neutral, and +2) or a proton at each O, or a hydride beside each metal atom, relaxed, undid that and relaxed again, and kept any form that was over 0.04 eV lower with no O–O or metal–metal bond. A wider search can still find lower ones. A sputtered or ALD film isn't made so, and its structure may differ.", "known_errors": "At 30 sites of ten such defects in three compositions, r²SCAN's search was repeated with up to twice the starts and other random shakes. Of their 55 forms, 51 kept their energy within 0.05 eV. The other four differed by 0.3 to 0.5 eV (20 to 35% of r²SCAN's mean gap), two each way, so a search can miss a lower form. In cells four times as large, relaxed again in r²SCAN at the lower cutoff and with no new search, 55 formation energies moved by 0.13 eV, and 39 levels by 0.12 (root mean squares; both about 9% of that gap). Those of charged added O, of two holes and of two trapped electrons moved by up to 0.5. At the same structures, 16 r²SCAN levels differed in VASP by 0.04 eV, and 47 formation energies by 0.08 (root mean squares; 3 and 6% of that gap). From each method's conduction edge, 27 two-electron levels of added O, and of N, F or Cl in an O's place, lay on average 0.60 eV higher in r²SCAN than in the RPA with G₀W₀'s edge, and 0.42 higher in HSE06 (20 and 14% of G₀W₀'s gap). DD-PBE0's and HISS's differed from the RPA's by 2 and 4% of it (root mean squares).", "lab_check": "No energy or level of this defect in an amorphous film was compared with a measurement, so those and their trends with composition are unchecked. We found no sound measured energy of a peroxide of In, Ga or Zn. In crystals, the enthalpies of making Li₂O₂, SrO₂ and BaO₂ from their metals' oxides and O₂ were compared with measured ones, at 298 K and with r²SCAN's harmonic modes. HSE06's were too high by 0.29 eV for each added O (a root mean square; 49% of their size), which misses our bar of 0.2 eV, DD-PBE0's by 49%, HISS's by 41% and r²SCAN's by 27%. HSE06's changes between metals were off by 17% of the measured changes, within our bar of 50%. HSE06's gap of amorphous InGaZnO₄ is 21% under measured ones, and DD-PBE0's and HISS's are 8 to 9% over.", "cell": {"atoms": "In24 Ga24 Zn24 O96", "side_Å": 13.49, "film's_density_g/cm³": 5.24}, "site": "cell 6, site 101, an O that was chosen beside its cell's widest void", "cell's_gap_eV": {"r²SCAN": 1.4, "HSE06": 2.55, "DD-PBE0": 3.81, "HISS": 3.44, "HSE06, relaxed": 2.63}, "calculated_static_permittivity_in_the_correction": 10.0, "charges": [{"charge": "0", "starting_structures": "28", "it_is": "a triplet O₂ molecule", "bonds": ["O–O at 1.205 Å"], "its_anions": [{"atom": "O", "its_metals_(and_how_many_O_each_has)": "none", "Bader_charge_e": 0.0, "spin": 0.99}, {"atom": "O", "its_metals_(and_how_many_O_each_has)": "none", "Bader_charge_e": -0.03, "spin": 0.96}], "from_the_chosen_site_Å": 3.17, "film's_change": {"furthest_move": "Zn by 0.02 Å"}, "atoms_within_3.5_Å_xyz": "O -0.36 -0.39 0.29; O 0.36 0.39 -0.28; O 0.33 -2.10 -2.37; Zn 1.85 2.24 1.34; O 1.67 0.88 2.65", "its_own_atoms'_wavenumbers_cm⁻¹": [1611, 104, 66, 54, 43, 30], "formation_energy_eV": {"r²SCAN": -0.17, "HSE06": 0.02, "DD-PBE0": 0.02, "HISS": 0.01}, "to_add_for_a_free_energy_eV": {"against": "0.2 bar of O₂", "100 °C": 0.47, "250 °C": 0.64}}, {"charge": "−1", "starting_structures": "14, of which 7 shared their charge with a band, or had another spin on the molecule", "it_is": "a superoxide ion", "bonds": ["O–O at 1.330 Å"], "its_anions": [{"atom": "O", "its_metals_(and_how_many_O_each_has)": "Ga at 2.06 Å (4 O), Zn at 2.22 Å (4 O)", "Bader_charge_e": -0.51, "spin": 0.33}, {"atom": "O", "its_metals_(and_how_many_O_each_has)": "In at 2.36 Å (4 O)", "Bader_charge_e": -0.27, "spin": 0.57}], "from_the_chosen_site_Å": 3.03, "film's_change": {"furthest_move": "In by 0.67 Å", "move_over_0.5_Å": "1 In", "bonds_broken": "1 In–O"}, "its_own_atoms'_wavenumbers_cm⁻¹": [1132, 421, 298, 262, 208, 162], "highest_filled_Kohn–Sham_level,_where_it's_over_the_valence_edge_and_lies_at_the_defect,_from_the_conduction_edge_eV": {"r²SCAN": -0.77, "HSE06": -2.0, "DD-PBE0": -3.29, "HISS": -3.01, "HSE06, relaxed": -1.83}, "formation_energy_eV": {"r²SCAN": 0.17, "HSE06": 0.29, "DD-PBE0": -0.26, "HISS": -0.22, "HSE06, relaxed": 0.23}, "of_which_the_images'_correction_in_r²SCAN_eV": 0.12, "to_add_for_a_free_energy_eV": {"against": "0.2 bar of O₂", "100 °C": 0.71}}, {"charge": "−2", "starting_structures": "49", "it_is": "a peroxide ion", "bonds": ["O–O at 1.475 Å"], "its_anions": [{"atom": "O", "its_metals_(and_how_many_O_each_has)": "In at 2.24 Å (5 O), In at 2.38 Å (5 O), In at 2.57 Å (5 O)", "Bader_charge_e": -0.72}, {"atom": "O", "its_metals_(and_how_many_O_each_has)": "Ga at 1.91 Å (4 O), Zn at 1.98 Å (3 O)", "Bader_charge_e": -0.7}], "from_the_chosen_site_Å": 3.58, "film's_change": {"furthest_move": "O by 0.93 Å", "move_over_0.5_Å": "1 O", "bonds_broken": "1 Zn–O", "bonds_made": "1 Ga–O"}, "atoms_within_3.5_Å_xyz": "O -0.63 -0.09 -0.38; O 0.63 0.09 0.38; Ga 1.09 -1.69 0.90; Zn 2.21 0.39 -0.78; In -1.95 1.63 0.18; O -1.50 0.69 2.13; O -0.37 2.48 -1.00; In -0.60 0.91 -2.54; O 1.26 -2.37 -0.80; O -0.41 -2.15 1.84; Ga -1.94 -1.10 1.96; O 1.48 0.86 -2.48; O -2.64 0.91 -1.70; In -2.56 -1.32 -1.55; O -0.97 -1.16 -2.92; O -2.96 -1.53 0.48; O 2.86 1.89 0.19; O 2.72 -1.40 1.66", "its_own_atoms'_wavenumbers_cm⁻¹": [886, 516, 427, 386, 309, 261], "highest_filled_Kohn–Sham_level,_where_it's_over_the_valence_edge_and_lies_at_the_defect,_from_the_conduction_edge_eV": {"r²SCAN": -0.79, "HSE06": -1.91, "DD-PBE0": -3.18, "HISS": -2.87, "HSE06, relaxed": -1.84}, "formation_energy_eV": {"r²SCAN": -0.44, "HSE06": -0.39, "DD-PBE0": -1.48, "HISS": -1.32, "HSE06, relaxed": -0.5}, "of_which_the_images'_correction_in_r²SCAN_eV": 0.51, "to_add_for_a_free_energy_eV": {"against": "0.2 bar of O₂", "100 °C": 0.78}}], "between_the_charges'_forms_in_r²SCAN_Å": {"0 and −1": 3.4, "0 and −2": 4.8, "−1 and −2": 1.6}, "levels_from_the_conduction_edge_eV": {"(0/−2)": {"r²SCAN": -0.13, "HSE06": -0.21, "DD-PBE0": -0.75, "HISS": -0.67}, "(0/−1)": {"r²SCAN": 0.34, "HSE06": 0.27, "DD-PBE0": -0.28, "HISS": -0.23}, "(−1/−2)": {"r²SCAN": -0.61, "HSE06": -0.68, "DD-PBE0": -1.22, "HISS": -1.1, "HSE06, relaxed": -0.73}}, "correlation_energy_U,_the_second_electron's_level_less_the_first's_eV": {"r²SCAN": -0.95, "HSE06": -0.95, "DD-PBE0": -0.93, "HISS": -0.87}, "stablest_of_these_charges_at_the_conduction_edge,_before_any_hop": {"r²SCAN": "−2", "HSE06": "−2", "DD-PBE0": "−2", "HISS": "−2"}, "those_methods_agree_on_it": true, "notes": ["At charge 0, relaxing in HSE06 led to another structure, with a move of 0.8 Å, so that has no value."], "note_on_the_runs": "A run of rough relaxations has up to four, with the time of all and the steps of the longest.", "run_times": ["rough r²SCAN relaxations of a search, in our DFT code, 8 runs (168 to 170 atoms): 49 to 5,842 s each on 8 vCPUs (AMD EPYC, Intel Xeon).", "rough r²SCAN relaxations of a search, in our DFT code, 30 runs (168 to 170 atoms): 113 to 2,924 s each on 4 vCPUs (AMD EPYC, Intel Xeon).", "relaxations with a learned potential, and not DFT, 2 runs (170 atoms): 6 s each on one shared H100.", "r²SCAN relaxation and single point, in our DFT code (170 atoms): 579 s on 16 vCPUs (Intel Xeon).", "single points in HSE06, DD-PBE0, HISS, with the search for lower states, in our DFT code, 3 runs (170 atoms): 68 to 141 s each on one H100.", "HSE06 relaxation and single point, in our DFT code, 3 runs (170 atoms): 24 to 87 s each on one H100.", "r²SCAN force constants by finite differences, in our DFT code, 4 runs (168 to 170 atoms): 214 to 1,680 s each on 8 vCPUs (AMD EPYC, Intel Xeon).", "r²SCAN relaxation and single point, in our DFT code, 3 runs (168 to 170 atoms): 192 to 329 s each on 8 vCPUs (AMD EPYC).", "the molecule O₂ in each method, in our DFT code (2 atoms): 46 s on one H200.", "single points in HSE06, DD-PBE0, HISS, with the search for lower states, in our DFT code (168 atoms): 39 s on one H200.", "HSE06 relaxation and single point, in our DFT code (168 atoms): 30 s on one H200.", "single points in r²SCAN, HSE06, DD-PBE0, HISS, with the search for lower states, in our DFT code (168 atoms): 127 s on one H200.", "single points in HSE06, with the search for lower states, in our DFT code (168 atoms): 37 s on one H200."]}